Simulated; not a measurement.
{"formula": "LaRhSi3", "space_group": "I4mm", "property": "Bader charges", "method": {"name": "r²SCAN, with Bader's analysis of the density", "program": "our DFT code", "known_error": "In our tests on over 100 crystals, our DFT code's and VASP's mean charges of an element differed by 0.01 e in the median, and by about 0.3 e at most, in perchlorates, where our DFT code's match a calculation with all the electrons."}, "notes": ["Sites are numbered by element in the order of the structure's list, and are given only where an element's atoms differ by 0.05 e or more.", "A Bader charge is not an oxidation state: in a salt it's usually smaller, and in an alloy it also counts how the atoms share the space.", "Our own script averages the atoms' charges, and gives any maximum of the density on a bond between two like atoms of a non-metal or metalloid to those atoms.", "Electrons between the atoms, as in an electride, count as an atom's unless the density has a maximum there."], "structure": {"cell": {"a": 4.272, "c": 9.867}, "sites": [["La", "2a", 0, 0, 0], ["Rh", "2a", 0, 0, 0.3456], ["Si", "2a", 0, 0, 0.5884], ["Si", "4b", 0, 0.5, 0.2383]], "relaxed_in": "r²SCAN", "starting_structure": "a calculated one from the Materials Project"}, "values": {"mean_charges_e": {"La": 1.54, "Rh": -1.43, "Si": -0.04}, "charges_of_unlike_sites_e": {"Si1": -0.39, "Si2": 0.14}, "mean_basin_volumes_Å3": {"La": 20.3, "Rh": 20.9, "Si": 16.3}}, "ground_state": {"method": "r²SCAN", "program": "our DFT code", "energy_above_hull_meV_per_atom": 0, "magnetic_order": "none"}, "run_times": {"this_property": ["Our DFT code, r²SCAN single point with Bader charges (5 atoms, 972 k-points): 11 s on 4 vCPUs (AMD EPYC)."]}}